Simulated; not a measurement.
{"formula": "Y2Au3Zn6", "space_group": "P-62m", "property": "relaxed structure and formation energy", "method": {"name": "r²SCAN", "program": "our DFT code", "known_error": "On alloys and other crystals with few anions or none in our tests, it missed measured formation enthalpies by 0.05 eV per atom and volumes by 1.5% on average. Its competing phases and elements may have used any of our builds. Put on one zero, their energies agreed within 0.13 meV per atom in nine of ten, but about one magnetic run in fifty ended in another state."}, "notes": ["A learned potential took the relaxation's first steps, and DFT finished it. No distortion of lower symmetry was looked for, except any that an order of spins or orbitals brings, so the crystal may be unstable against one.", "The values with spin–orbit coupling rest on a further run, with no atom moved. All the others leave it out. In our tests on six compounds, our DFT code and VASP differed by 0.01 eV per atom on average in the coupling's effect on the formation energy.", "The hull is built from a list of measured and predicted phases of these elements, in the same method. Most of those were relaxed by a learned potential and then loosely by DFT, which in a few left the potential's cell as it was.", "In our tests the cohesive energies of 22 transition metals missed by 0.4 eV per atom on average, and a compound carries its elements' errors in proportion.", "The states at the Fermi level are averaged over about 0.1 eV.", "A label such as Zn1 counts that element's sites, in the structure's order.", "The formation energy is relative to hcp Y (ferromagnetic in r²SCAN, unlike the real metal; the moments lower that metal by about 40 meV per Y atom), fcc Au and hcp Zn.", "Our list of phases has no other structure of this formula, so none was compared."], "structure": {"cell": {"a": 7.607, "c": 4.11}, "sites": [["Y", "2c", "1/3", "2/3", 0], ["Au", "3g", 0.3989, 0, 0.5], ["Zn", "3f", 0.191, 0, 0], ["Zn", "3g", 0.733, 0, 0.5]], "relaxed_in": "r²SCAN", "before_relaxation": {"source": "a calculated one from the Alexandria database", "space_group": "P-62m", "cell": {"a": 7.583, "c": 4.248}, "sites": [["Y", "2c", "1/3", "2/3", 0], ["Au", "3g", 0.4057, 0, 0.5], ["Zn", "3f", 0.195, 0, 0], ["Zn", "3g", 0.7441, 0, 0.5]]}}, "values": {"formation_energy_eV_per_atom": -0.466, "energy_above_hull_meV_per_atom": 61, "cohesive_energy_eV_per_atom": 2.95, "band_gap_eV": 0.0, "states_at_fermi_level_per_eV_per_atom": 0.5, "unenhanced_sommerfeld_coefficient_mJ_per_K2_per_mol_of_atoms": 1.19, "density_g_per_cm3": 9.36, "volume_Å3_per_atom": 18.72, "magnetic_order": "none", "formation_energy_with_spin_orbit_eV_per_atom": -0.486, "band_gap_with_spin_orbit_eV": 0.0, "states_at_fermi_level_with_spin_orbit_per_eV_per_atom": 0.5, "dimensions_of_bonding": 3, "is_polar": false, "nearest_neighbours_Å": {"Zn–Zn": 2.52, "Au–Zn": 2.54, "Y–Au": 3.1}, "neighbours": {"Y": "6 Au at 3.10 Å and 9 Zn (3 at 3.22 and 6 at 3.49 Å)", "Au": "5 Zn (1 at 2.54, 2 at 2.59 and 2 at 2.68 Å) and 4 Y at 3.10 Å", "Zn1": "6 Zn (2 at 2.52 and 4 at 2.74 Å), 2 Au at 2.59 Å and 2 Y at 3.22 Å", "Zn2": "3 Au (1 at 2.54 and 2 at 2.68 Å), 4 Zn at 2.74 Å and 4 Y at 3.49 Å"}, "lowest_mixture_of_other_formulas": [{"formula": "Y3Au4Zn7", "space_group": "C2/m", "share_of_atoms": 0.467, "formation_energy_eV_per_atom": -0.577, "structure_is_from": "Alexandria"}, {"formula": "YAu2Zn3", "space_group": "P6/mmm", "share_of_atoms": 0.418, "formation_energy_eV_per_atom": -0.538, "structure_is_from": "OQMD"}, {"formula": "Y2Zn17", "space_group": "R-3m", "share_of_atoms": 0.115, "formation_energy_eV_per_atom": -0.283, "structure_is_from": "the Materials Project"}], "energy_above_that_mixture_meV_per_atom": 61}, "notes_on_the_results": {"notes": ["No lower state came from starting with parallel or opposed spins."]}, "run_times": {"relaxation_and_ground_state": ["The learned potential PET-MAD, first guess at the structure, which DFT may not use (11 atoms): 9 s on 4 vCPUs (Intel Xeon).", "Our DFT code, r²SCAN single point, 9 runs (11 atoms): from 17 s (225 k-points, light settings) to 41 s (588 k-points) on 4 vCPUs (Intel Xeon), summing to 4.3 min.", "Our DFT code, r²SCAN single point, 3 runs (22 atoms, spin-polarised, light settings): from 10 s (5×5×5 k-mesh) to 67 s (162 k-points) on 16 vCPUs, summing to 1.7 min.", "Our DFT code, r²SCAN relaxation (11 atoms, 225 k-points, 5 steps): 14 s on 16 vCPUs (Intel Xeon).", "Our DFT code, r²SCAN single point with band energies (11 atoms, 250 k-points, bands at 120 k-points): 27 s on 16 vCPUs (Intel Xeon).", "Our DFT code, r²SCAN single point with density of states (11 atoms, 112 k-points, 896-point k-mesh for the density of states): 39 s on 4 vCPUs (Intel Xeon).", "Our DFT code, r²SCAN+SOC single point with density of states (11 atoms, 112 k-points, 896-point k-mesh for the density of states): 51 s on 16 vCPUs (Intel Xeon).", "Together these used 73 vCPU-minutes."]}}